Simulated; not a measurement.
{"formula": "Ca2ZnP2", "space_group": "Cmc2_1", "property": "Seebeck coefficient against doping and temperature", "of": {"carriers": "holes"}, "method": {"name": "Boltzmann equation at a constant relaxation time, on r²SCAN's bands with spin–orbit coupling", "program": "The DFT code and BoltzTraP2 26.3.1", "known_error": "In our only tests with gaps over 1 eV in r²SCAN, on three oxides and TiCoSb, whose gaps reach 2.2 eV, it fell short of all 14 measured coefficients, typically by a third."}, "notes": ["Each mass is that of one parabolic band with as many holes and the same conductivity or Seebeck coefficient.", "The values without an axis are for grains of all orientations side by side.", "While one sign of carrier conducts, the coefficient depends on how the relaxation time changes with energy, and not on its length. The second set of values has scattering in proportion to the density of states, which in doped crystals missed measurements by more, nearly always falling short, and sometimes had the wrong sign.", "Doping only moves the Fermi level in the static crystal's bands, which is crude at 10²¹ per cm³. Phonon drag and polarons are left out, and whether the crystal can be so doped or so heated isn't calculated.", "The remaining notes are on the crystal's structure and ground state.", "The gap in r²SCAN is typically 20 to 30% too narrow, by our tests."], "structure": {"cell": {"a": 4.064, "b": 15.467, "c": 6.993}, "sites": [["Ca", "4a", 0, 0.0326, 0], ["Ca", "4a", 0, 0.2041, 0.333], ["Zn", "4a", 0, 0.4054, 0.1513], ["P", "4a", 0, 0.1695, 0.7367], ["P", "4a", 0, 0.4379, 0.7944]], "relaxed_in": "r²SCAN", "starting_structure": "a calculated one, made by putting other elements into a structure from the Materials Project or the Crystallography Open Database and relaxing it with the learned potential PET-OMat"}, "values": {"net_doping_per_cm3": [1e+18, 1e+19, 1e+20, 1e+21], "seebeck_coefficient_microvolt_per_K": {"300 K": [440, 251, 113, 49], "600 K": [574, 379, 206, 90], "900 K": [655, 460, 272, 122]}, "seebeck_coefficient_with_scattering_by_density_of_states_microvolt_per_K": {"300 K": [371, 180, 39, 14], "600 K": [474, 279, 106, 32], "900 K": [544, 350, 166, 53]}, "seebeck_coefficient_by_axis_microvolt_per_K": {"a": {"300 K": [429, 239, 99, 48], "600 K": [556, 361, 191, 89], "900 K": [640, 446, 261, 123]}, "b": {"300 K": [464, 276, 135, 36], "600 K": [593, 397, 214, 75], "900 K": [658, 461, 270, 111]}, "c": {"300 K": [459, 269, 130, 65], "600 K": [611, 416, 241, 106], "900 K": [691, 494, 304, 133]}}, "conductivity_over_relaxation_time_1e18_per_ohm_m_s": {"300 K": [0.052, 0.51, 4.2, 30], "600 K": [0.041, 0.41, 3.8, 28], "900 K": [0.035, 0.35, 3.3, 27]}, "conductivity_over_relaxation_time_by_axis_1e18_per_ohm_m_s": {"a": {"300 K": [0.1, 0.99, 7.4, 42], "600 K": [0.073, 0.71, 6.2, 41], "900 K": [0.057, 0.56, 5.2, 40]}, "b": {"300 K": [0.032, 0.32, 3.3, 24], "600 K": [0.031, 0.31, 3.0, 22], "900 K": [0.027, 0.27, 2.6, 20]}, "c": {"300 K": [0.021, 0.21, 2.0, 23], "600 K": [0.021, 0.21, 2.1, 22], "900 K": [0.021, 0.21, 2.1, 20]}}, "undoped_seebeck_coefficient_microvolt_per_K": {"600 K": -297, "900 K": -230}, "undoped_seebeck_coefficient_with_scattering_by_density_of_states_microvolt_per_K": {"600 K": -574, "900 K": -467}, "undoped_seebeck_coefficient_by_axis_microvolt_per_K": {"a": {"600 K": -456, "900 K": -371}, "b": {"600 K": 292, "900 K": 229}, "c": {"600 K": -171, "900 K": -89}}, "undoped_conductivity_over_relaxation_time_1e18_per_ohm_m_s": {"600 K": 1.5e-05, "900 K": 0.002}, "undoped_conductivity_over_relaxation_time_by_axis_1e18_per_ohm_m_s": {"a": {"600 K": 3.2e-05, "900 K": 0.0041}, "b": {"600 K": 7.2e-06, "900 K": 0.00094}, "c": {"600 K": 6.9e-06, "900 K": 0.00099}}, "undoped_carriers_of_each_sign_per_cm3": {"600 K": 140000000000000.0, "900 K": 2.1e+16}, "fermi_level_below_the_valence_band_top_eV": {"300 K": [-0.07, 0.0, 0.1, 0.29], "600 K": [-0.2, -0.08, 0.06, 0.27], "900 K": [-0.37, -0.19, 0.0, 0.25]}, "conductivity_mass_in_electron_masses": {"300 K": [0.54, 0.56, 0.67, 0.95], "600 K": [0.68, 0.69, 0.75, 0.99], "900 K": [0.81, 0.81, 0.85, 1.1]}, "seebeck_mass_in_electron_masses": {"300 K": [0.66, 0.68, 0.9, 1.7], "600 K": [0.94, 0.95, 1.1, 1.6], "900 K": [1.2, 1.2, 1.3, 1.5]}, "highest_power_factor_over_relaxation_time_1e10_W_per_m_K2_s": {"300 K": 7.2, "600 K": 23, "900 K": 40}, "doping_at_that_power_factor_per_cm3": {"300 K": 8e+20, "600 K": 7e+20, "900 K": 8e+20}, "seebeck_coefficient_at_that_power_factor_microvolt_per_K": {"300 K": 53, "600 K": 103, "900 K": 133}, "with_a_coefficient_of_at_least_100_microvolt_per_K": {"highest_power_factor_over_relaxation_time_1e10_W_per_m_K2_s": {"300 K": 5.8}, "doping_at_that_power_factor_per_cm3": {"300 K": 1e+20}, "seebeck_coefficient_at_that_power_factor_microvolt_per_K": {"300 K": 100}}, "gap_of_these_bands_eV": 1.3}, "ground_state": {"method": "r²SCAN", "program": "dft", "energy_above_hull_meV_per_atom": 0, "magnetic_order": "none"}, "notes_on_the_results": {"notes": ["The bands have a gap of 1.30 eV, against a gap of 1.30 eV without spin–orbit coupling.", "Within 0.3 eV of their top, the valence bands have maxima at Γ (one valley), at Γ (one valley, 0.09 eV lower) and at Γ (one valley, 0.19 eV lower).", "The sums count the calculated bands' states within 1.2 eV of the band edges, with BoltzTraP2's limit on the Fermi function's argument (fd._FD_XMAX) set to 60. For the second set, our script finds the mean squared velocity at each energy in bins of 0.005 meV, on up to eight randomly shifted k-meshes.", "BoltzTraP2 interpolated the bands from 198 k-points that symmetry leaves distinct, and misses further points near the edges by about 1 meV. As a check, the sums were repeated with those further points in the interpolation, with other random shifts. That changes the given tables of Seebeck coefficients and conductivities by 1% or less, with a coefficient's size taken as at least 86 μV/K and at most 500.", "The undoped values hang on the gap, and the coefficient above all on the assumption that electrons and holes have the same relaxation time. At 600 and 900 K they hold only for a perfect crystal, since a real one's defects can outnumber so few carriers. At 300 K so few carriers cross the gap that they aren't given.", "The highest power factor is sought among the dopings of 10¹⁷ to 10²¹ per cm³ that give the coefficient the carriers' own sign, and leave the Fermi level within 0.5 eV of the gap. At 300 K its coefficient is under 100 μV/K in size, so the carriers' own conduction of heat would leave a poor thermoelectric."]}, "run_times": {"this_property": ["r²SCAN+SOC single point with band energies, 3 runs (10 atoms, 48 k-points): from 23 s (bands at 40 k-points) to 35 s (bands at 99 k-points) on 16 vCPUs (Intel Xeon), summing to 90 s.", "BoltzTraP2, band interpolation and Boltzmann transport, 2 runs (10 atoms, 18 bands): 10 s (198 irreducible k-points) and 10 s (226 irreducible k-points) on 4 vCPUs (AMD EPYC).", "BoltzTraP2, band interpolation and search for valleys (10 atoms, 18 bands, 198 irreducible k-points): 4 s on 4 vCPUs (AMD EPYC).", "Together these used 26 vCPU-minutes."]}}